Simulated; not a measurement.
{"formula": "YMgAg", "space_group": "P-62m", "property": "dilute substitutional solute", "of": {"solute": "Bi"}, "method": {"name": "r²SCAN supercell, relaxed in a fixed cell and corrected for its strain", "program": "dft", "known_error": "In pure non-magnetic metals, plain r²SCAN missed 22 measured heats of solution by 0.13 eV on average and up to 0.5, 32 changes of volume by 0.6 Å³ and up to 3.8, with transition metals' the worst, and 18 bindings with a vacancy by 0.07 eV and up to 0.2, and all three heats at saturation were 0.3 to 0.7 eV too high; no compound was checked."}, "notes": ["One atom of Bi took the place of one of Ag or Mg or Y in a supercell of 54 atoms that repeats every 11.3 Å, and the atoms were relaxed in the fixed cell. Each of four unlike sites was calculated.", "An element's sites are numbered in the order in which the structure lists them."], "values": {"replaces": "Ag", "site": ["Ag", "2d", "1/3", "2/3", 0.5], "heat_of_solution_from_its_element_eV": -2.09, "chemical_potential_of_the_replaced_atom_for_that_heat_from_its_element_eV": -0.63, "heat_of_solution_at_saturation_eV": -0.01, "change_of_volume_Å3_per_solute_atom": 8.7}, "structure": {"cell": {"a": 7.633, "c": 4.187}, "sites": [["Y", "3f", 0.4136, 0, 0], ["Mg", "3g", 0.7563, 0, 0.5], ["Ag", "1a", 0, 0, 0], ["Ag", "2d", "1/3", "2/3", 0.5]], "relaxed_in": "r²SCAN", "starting_structure": "a measured one from the Crystallography Open Database"}, "ground_state": {"method": "r²SCAN", "program": "dft", "energy_above_hull_meV_per_atom": 0, "magnetic_order": "none"}, "notes_on_the_results": {"notes": ["Its heat of solution on Ag2 is −2.09 eV, counted from rhombohedral Bi (space group R-3m), so dissolving it gives off heat. That is for the growth of the host that favours the solute most, with a chemical potential, counted from the element at 0 K, of −0.63 eV for Ag, in equilibrium with solid YMg from the Materials Project. The heat would be −1.16 eV on Ag1, −1.09 eV on Mg and 0.02 eV on Y, in the growth that favours each. So those differences needn't be site preferences. The Bi prefers the site of Ag2 to that of Mg by 1.00 eV where the host is grown poorest in Ag, the site of Ag2 to that of Mg by 1.01 eV where it is poorest in Mg, and the site of Ag2 to that of Mg by 0.79 eV where it is poorest in Y. At saturation the heat on Ag2 is −0.01 eV, with chemical potentials, counted from the elements at 0 K, of −1.82 eV for Bi and −0.38 eV for Ag, in equilibrium with solid YBi from the Materials Project and solid Y₅Mg₁₆Ag₅ (structure by analogy). That heat depends on how stable solid Y₅Mg₁₆Ag₅ really is, for which only a predicted structure was used. With little or no cost even then, it may dissolve far beyond the dilute limit, or form a compound that isn't listed.", "With the Bi on Ag2, relaxing moves the nearest atoms: 3 Mg by 0.07 Å outwards; 6 Y by 0.11 Å outwards. The Bi stays on the site, and as nearest neighbours has 3 Mg at 3.02 Å and 6 Y at 3.22 Å. By the cell's stress and the host's bulk modulus, each atom of Bi would swell the crystal by 8.7 Å³, or 37% of a mean atom's volume. This state has no moments, and no run started with one on the solute.", "On Ag1 the Bi would change the volume by +12.4 Å³, and has 6 Mg at 2.94 Å and 3 Y at 3.23 Å. On Mg it would change the volume by +4.2 Å³, and has 4 Ag at 2.97 to 3.04 Å, 2 Mg at 3.32 Å and 6 Y at 3.34 to 3.43 Å. On Y it would change the volume by −2.3 Å³, and has 5 Ag at 3.16 Å and 6 Mg at 3.32 to 3.45 Å.", "No site between the atoms was calculated. Each cell was relaxed again after the Bi had been pushed 0.3 Å off its place, so that no symmetry could hold it. That gained no more than 0.02 eV. A lower form may still have been missed. Zero-point motion and the entropy of vibrations are left out."]}, "run_times": {"this_property": ["Choice of a supercell: 4 s on 16 vCPUs (AMD EPYC).", "r²SCAN single point, 3 runs (9 atoms, 750 k-points): 35 to 39 s each on 4 vCPUs (AMD EPYC), summing to 1.8 min.", "r²SCAN single point, 8 runs (54 atoms): from 71 s (5×5×5 k-mesh) to 3.9 min (3×3×3 k-mesh, spin-polarised) on 16 vCPUs (AMD EPYC), summing to 19 min.", "r²SCAN relaxation in a fixed cell, 12 runs (54 atoms, 3×3×3 k-mesh): from 46 s (5 steps) to 2.0 min (6 steps) on 16 vCPUs (AMD EPYC), summing to 15 min.", "Together these used 9.4 vCPU-hours.", "Its runs, timed or not, include those on the perfect crystal, but not any shared ones behind its elements' energies and its competing phases."]}}